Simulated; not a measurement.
{"material": "amorphous SiO₂/largely crystalline HfO₂ with an oxide layer of 75% Eu and 25% Pr", "family": "dipole layers between amorphous silica and largely crystalline hafnia", "design": {"dopant": "Eu", "codopant": "Pr", "share": 25}, "added_cations_1e14_per_cm2": {"Eu": 5.44, "Pr": 1.81}, "method": "Learned potentials made this structure. NEP89 quenched the two films, and PET-MAD relaxed them, and then, with every mass set to 25 u, melted the middle of the stack at 5000 K, held it at 3200 K for 4.5 ps, cooled it to 1400 K in 9 ps and then to 100 K, and relaxed it. r²SCAN in VASP at 420 eV (PAW, Γ point, dipole correction) then relaxed it for up to 12 steps, towards 0.12 eV/Å. Atoms tagged 0 stayed where the potentials put them, and those tagged 2 moved as one body. A threshold shift is the vacuum step of a blank, which is the same stack with a layer of HfO₂, less this stack's. The learned potential is poor for open 4f shells, so it melted Y in place of Eu, and only the DFT relaxation tells the two apart. There Eu is trivalent, with its 4f electrons held in the core, so their levels are left out of the gap. The learned potential is poor for open 4f shells, so it melted La in place of Pr, and only the DFT relaxation tells the two apart. There Pr is trivalent, with its 4f electrons held in the core, so their levels are left out of the gap. Our DFT code has no PAW file of Eu, Gd or Yb with 4f in the core, so VASP calculated these cells. The undoped ones are our DFT code's.", "check_against_measurements": "This method missed its check: for six elements, differences between mean shifts were 0.32 V off, where 0.25 was allowed and predicting no change gives 0.44. That supports a large change's direction, and not its size. The other quantities are unchecked. No measured shift was compared for Eu. No measured shift was compared for Pr.", "limits": "There is no silicon channel, gate metal or fixed charge, and the layer was put at the interface by hand. The potentials have no explicit long-range electrostatics. PET-MAD's energies favour large dipoles more than r²SCAN's do, so it probably exaggerates differences between layers. The slab's free faces can set its gap. The melt's height is fixed by an assumed volume for each oxide, which the added thickness mostly repeats.", "note": "This is one small glass. Its step scatters from glass to glass by 0.6 to 1.2 V, depending on the layer, so only the mean of many is a prediction. A state's shares are of its weight inside VASP's PAW spheres, and another division would give other shares.", "caution": "Some of these results are doubtful; see the notes after them.", "zero_of_the_shifts": "The blank only adds HfO₂ to HfO₂, which should shift nothing, yet its vacuum step lies 0.26 ± 0.05 V from that of the stack with no layer, for an unknown cause. So the zero of these shifts is unsure by about that much, and those from the blank were mostly more negative than the measured ones.", "threshold_shift_of_all_cells_V": {"mean": -0.383, "standard_error": 0.066, "cells": 128, "mean_from_the_stack_with_no_layer": -0.118}, "r2SCAN": {"vacuum_step_hafnia_less_silica_eV": -2.302, "slab_gap_eV": 3.618, "highest_filled_state_shares": {"O": 0.94, "Si": 0.01, "Hf": 0.02, "Eu": 0.03, "Pr": 0.0}, "lowest_empty_state_shares": {"O": 0.15, "Si": 0.0, "Hf": 0.85, "Eu": 0.0, "Pr": 0.0}, "threshold_shift_V": 1.275, "largest_force_left_eV_per_angstrom": 0.193, "dopants": {"Eu": {"effective_coordination_number": 5.36, "oxygen_bond_angstrom": 2.31, "share_of_its_oxygens_on_Si": 0.5, "share_of_its_oxygens_on_Hf": 0.5}, "Pr": {"effective_coordination_number": 4.12, "oxygen_bond_angstrom": 2.422, "share_of_its_oxygens_on_Si": 0.62, "share_of_its_oxygens_on_Hf": 0.38}}, "Si_O_Si_bridges": 39, "oxygens_on_one_Si": 18, "O_O_bonds": 0}, "structure_from_the_learned_potentials": {"cell_angstrom": [10.5, 10.5, 29.0], "elements": "O Si O Si O O O O O O Si O Si O O O O Si O Si O O O Si O O Si O O O O Si Si Si O O Si O Si O O O O O O O Si Si Si O Si O Si Si O Si O O O O Si O Si Si O O O O O O Si O O Hf O O O O O O O Hf O O Hf O O Hf Hf Hf Hf O O O O O Hf O O O O O Hf O Hf Hf Hf O Hf O Hf Hf O O O Hf O Hf Hf O O O O Hf O O O O O O Hf O O Hf O O Hf O O Hf Hf O O O O O O O O O O Eu Eu Eu O O O Eu Pr O Eu O Pr Eu", "tags": "10001100010110110101101110011001111100011100111000100111100001000000010011211212221112221112221121211221212112211211211221221222211222112112221111111111111111111111", "positions_angstrom": [[1.009, 3.578, 9.503], [8.499, 0.38, 6.236], [6.005, 5.307, 7.828], [9.253, 5.872, 6.77], [8.668, 2.264, 11.233], [6.988, 3.615, 9.666], [2.183, 1.842, 8.016], [8.112, 10.235, 7.679], [0.698, 2.908, 6.096], [6.435, 9.016, 9.216], [9.8, 2.844, 6.943], [9.91, 5.748, 10.242], [0.983, 1.993, 9.127], [5.594, 0.103, 7.209], [2.062, 5.554, 10.523], [10.02, 8.411, 9.971], [1.512, 9.627, 7.685], [6.855, 8.612, 10.741], [10.091, 1.973, 8.279], [9.189, 7.104, 9.64], [4.36, 4.142, 9.579], [7.318, 10.379, 5.224], [6.858, 1.031, 9.522], [3.638, 5.126, 10.665], [7.857, 9.492, 11.633], [7.854, 5.862, 5.938], [1.434, 7.113, 5.921], [0.364, 8.839, 12.85], [2.989, 8.522, 9.632], [1.994, 0.681, 5.656], [9.397, 4.352, 7.309], [1.619, 7.89, 13.263], [9.315, 3.276, 12.38], [0.658, 4.756, 10.507], [2.287, 8.192, 14.742], [5.316, 8.66, 11.428], [5.011, 2.874, 6.021], [5.503, 6.865, 5.72], [4.252, 7.87, 5.728], [1.27, 7.943, 20.378], [1.062, 6.363, 13.258], [0.906, 0.979, 10.34], [9.069, 6.907, 8.034], [4.816, 9.271, 5.012], [7.738, 7.184, 10.514], [4.411, 6.534, 10.502], [3.578, 2.22, 15.524], [2.5, 8.381, 8.077], [2.096, 2.129, 6.412], [8.59, 2.023, 6.213], [3.87, 7.999, 10.913], [5.71, 4.23, 5.439], [5.738, 3.947, 8.704], [9.924, 6.215, 16.395], [9.728, 5.676, 17.984], [7.122, 2.243, 10.563], [6.892, 2.61, 14.503], [1.685, 7.072, 7.541], [0.053, 6.23, 5.803], [9.991, 10.393, 5.929], [1.025, 9.971, 6.155], [4.68, 2.843, 16.57], [6.66, 10.376, 8.391], [6.28, 5.552, 6.227], [3.852, 8.416, 7.195], [5.303, 1.534, 5.139], [3.381, 3.003, 5.986], [5.571, 2.79, 7.565], [1.128, 8.597, 5.326], [0.232, 3.998, 11.914], [5.718, 0.02, 5.586], [2.946, 6.941, 5.235], [6.928, 9.691, 15.657], [8.611, 3.44, 15.118], [6.436, 9.216, 22.168], [6.733, 7.171, 13.72], [10.332, 3.122, 19.062], [6.434, 3.969, 22.169], [4.111, 0.679, 15.447], [8.187, 3.643, 23.98], [8.186, 8.894, 23.981], [4.684, 5.083, 22.463], [7.622, 2.808, 16.921], [1.157, 5.333, 20.265], [9.769, 1.325, 19.801], [9.935, 9.217, 22.164], [1.193, 1.2, 23.928], [8.185, 10.332, 22.455], [1.234, 3.824, 17.576], [3.13, 1.188, 19.814], [8.475, 3.919, 18.302], [9.938, 1.242, 21.973], [4.687, 1.2, 23.927], [2.933, 3.97, 22.17], [8.258, 5.603, 20.276], [2.977, 10.163, 18.484], [4.687, 10.33, 22.455], [6.279, 0.165, 18.121], [1.184, 3.64, 23.988], [2.112, 2.904, 15.942], [3.774, 2.874, 14.048], [6.436, 6.493, 21.978], [2.935, 7.746, 23.559], [6.59, 5.0, 18.391], [2.935, 2.494, 23.555], [2.76, 6.943, 16.238], [9.936, 2.496, 23.556], [2.825, 5.312, 18.007], [1.006, 9.256, 18.852], [1.181, 8.894, 23.982], [1.185, 5.081, 22.462], [10.069, 6.581, 19.918], [4.474, 7.69, 19.663], [2.938, 1.247, 21.967], [8.197, 0.059, 20.355], [2.758, 6.575, 19.762], [4.681, 3.641, 23.983], [6.321, 6.436, 19.775], [4.85, 9.119, 18.35], [9.939, 3.966, 22.169], [8.178, 1.204, 23.925], [1.15, 0.336, 20.281], [1.192, 6.453, 23.931], [1.184, 10.333, 22.454], [2.49, 2.669, 18.673], [2.94, 6.496, 21.975], [2.934, 9.221, 22.173], [9.935, 6.492, 21.978], [8.187, 6.452, 23.933], [6.735, 8.018, 18.594], [6.469, 1.137, 19.893], [6.434, 1.243, 21.969], [4.687, 8.89, 23.981], [6.436, 7.744, 23.56], [3.614, 5.653, 15.043], [9.968, 3.455, 16.639], [9.936, 7.749, 23.557], [7.954, 2.522, 19.666], [4.782, 10.388, 20.324], [6.434, 2.495, 23.553], [8.187, 5.082, 22.46], [4.686, 6.45, 23.937], [9.688, 8.238, 18.956], [4.869, 2.357, 19.747], [4.434, 8.094, 16.676], [0.966, 5.688, 16.105], [10.012, 0.143, 18.191], [6.035, 2.282, 11.71], [9.573, 7.764, 16.198], [1.978, 7.687, 18.028], [3.763, 4.592, 12.172], [8.284, 9.122, 17.432], [5.608, 3.706, 13.148], [6.223, 1.25, 16.076], [8.243, 4.399, 12.919], [8.874, 5.463, 15.362], [9.764, 2.511, 13.745], [2.215, 4.529, 13.918], [8.766, 6.882, 13.234], [4.597, 5.302, 20.285], [4.566, 3.983, 18.373], [2.951, 8.102, 12.253], [5.286, 8.665, 14.408], [10.018, 10.074, 11.242]]}, "structure_after_r2SCAN": {"cell_angstrom": [10.5, 10.5, 29.0], "elements": "O Si O Si O O O O O O Si O Si O O O O Si O Si O O O Si O O Si O O O O Si Si Si O O Si O Si O O O O O O O Si Si Si O Si O Si Si O Si O O O O Si O Si Si O O O O O O Si O O Hf O O O O O O O Hf O O Hf O O Hf Hf Hf Hf O O O O O Hf O O O O O Hf O Hf Hf Hf O Hf O Hf Hf O O O Hf O Hf Hf O O O O Hf O O O O O O Hf O O Hf O O Hf O O Hf Hf O O O O O O O O O O Eu Eu Eu O O O Eu Pr O Eu O Pr Eu", "tags": "10001100010110110101101110011001111100011100111000100111100001000000010011211212221112221112221121211221212112211211211221221222211222112112221111111111111111111111", "positions_angstrom": [[1.022, 3.646, 9.326], [8.499, 0.38, 6.236], [6.005, 5.307, 7.828], [9.253, 5.872, 6.77], [8.714, 2.156, 11.044], [7.05, 3.625, 9.575], [2.183, 1.842, 8.016], [8.112, 10.235, 7.679], [0.698, 2.908, 6.096], [6.448, 9.007, 9.228], [9.8, 2.844, 6.943], [9.924, 5.744, 10.283], [0.987, 2.022, 9.109], [5.594, 0.103, 7.209], [2.09, 5.592, 10.403], [10.034, 8.406, 9.993], [1.512, 9.627, 7.685], [6.877, 8.561, 10.731], [10.091, 1.973, 8.279], [9.211, 7.097, 9.634], [4.336, 4.08, 9.514], [7.318, 10.379, 5.224], [6.776, 1.02, 9.541], [3.642, 5.092, 10.566], [7.84, 9.411, 11.691], [7.854, 5.862, 5.938], [1.434, 7.113, 5.921], [0.444, 8.683, 12.869], [3.005, 8.514, 9.631], [1.994, 0.681, 5.656], [9.397, 4.352, 7.309], [1.639, 7.635, 13.191], [9.496, 3.066, 12.151], [0.71, 4.767, 10.397], [2.41, 7.751, 14.646], [5.339, 8.53, 11.443], [5.011, 2.874, 6.021], [5.503, 6.865, 5.72], [4.252, 7.87, 5.728], [1.566, 7.442, 20.063], [0.986, 6.145, 13.105], [0.91, 1.079, 10.384], [9.069, 6.907, 8.034], [4.816, 9.271, 5.012], [7.762, 7.142, 10.496], [4.463, 6.473, 10.384], [3.7, 1.744, 15.103], [2.5, 8.381, 8.077], [2.096, 2.129, 6.412], [8.59, 2.023, 6.213], [3.891, 7.906, 10.857], [5.71, 4.23, 5.439], [5.738, 3.947, 8.704], [10.187, 5.758, 16.118], [10.041, 5.2, 17.694], [7.113, 2.275, 10.512], [7.026, 2.466, 14.267], [1.685, 7.072, 7.541], [0.053, 6.23, 5.803], [9.991, 10.393, 5.929], [1.025, 9.971, 6.155], [4.838, 2.338, 16.136], [6.66, 10.376, 8.391], [6.28, 5.552, 6.227], [3.852, 8.416, 7.195], [5.303, 1.534, 5.139], [3.381, 3.003, 5.986], [5.571, 2.79, 7.565], [1.128, 8.597, 5.326], [0.404, 3.835, 11.743], [5.718, 0.02, 5.586], [2.946, 6.941, 5.235], [7.112, 9.111, 15.216], [8.791, 3.072, 14.843], [6.741, 8.702, 21.796], [6.61, 6.356, 13.485], [10.598, 2.621, 18.747], [6.739, 3.456, 21.798], [4.252, 0.209, 14.97], [8.492, 3.13, 23.608], [8.491, 8.381, 23.609], [4.989, 4.57, 22.091], [7.85, 2.298, 16.641], [1.453, 4.829, 19.925], [10.062, 0.822, 19.459], [10.24, 8.704, 21.793], [1.498, 0.687, 23.556], [8.49, 9.818, 22.083], [1.477, 3.304, 17.289], [3.424, 0.668, 19.454], [8.742, 3.421, 17.988], [10.243, 0.729, 21.602], [4.992, 0.687, 23.555], [3.237, 3.457, 21.798], [8.556, 5.09, 19.934], [3.275, 9.642, 18.155], [4.991, 9.817, 22.084], [6.545, -0.33, 17.73], [1.488, 3.127, 23.616], [2.247, 2.362, 15.67], [3.809, 2.54, 13.704], [6.74, 5.98, 21.606], [3.24, 7.233, 23.188], [6.909, 4.549, 18.038], [3.24, 1.98, 23.183], [3.008, 6.413, 15.994], [10.24, 1.983, 23.184], [3.068, 4.798, 17.671], [1.296, 8.75, 18.533], [1.486, 8.38, 23.61], [1.49, 4.568, 22.09], [10.37, 6.095, 19.578], [4.758, 7.161, 19.314], [3.243, 0.734, 21.596], [8.492, -0.466, 19.979], [3.046, 6.065, 19.436], [4.986, 3.128, 23.612], [6.612, 5.938, 19.435], [5.146, 8.605, 18.033], [10.243, 3.452, 21.797], [8.483, 0.69, 23.553], [1.447, -0.186, 19.944], [1.496, 5.94, 23.56], [1.489, 9.82, 22.083], [2.736, 2.149, 18.378], [3.245, 5.983, 21.604], [3.239, 8.708, 21.801], [10.24, 5.979, 21.606], [8.492, 5.939, 23.561], [7.01, 7.54, 18.287], [6.771, 0.607, 19.516], [6.738, 0.73, 21.597], [4.991, 8.377, 23.609], [6.741, 7.231, 23.188], [3.864, 5.188, 14.745], [10.174, 3.023, 16.349], [10.24, 7.236, 23.185], [8.242, 1.992, 19.319], [5.101, 9.854, 19.966], [6.738, 1.982, 23.181], [8.492, 4.569, 22.088], [4.99, 5.937, 23.565], [9.987, 7.751, 18.633], [5.163, 1.801, 19.356], [4.658, 7.588, 16.384], [1.206, 5.19, 15.773], [10.346, -0.329, 17.862], [6.104, 2.529, 11.692], [9.883, 7.315, 15.877], [2.239, 7.156, 17.752], [3.724, 4.539, 12.059], [8.552, 8.707, 17.094], [5.63, 3.967, 13.257], [6.421, 0.767, 15.572], [8.546, 4.211, 12.808], [9.022, 5.068, 15.19], [9.94, 2.156, 13.44], [2.158, 4.106, 13.65], [8.83, 6.554, 13.125], [4.911, 4.796, 19.945], [4.877, 3.471, 17.974], [2.985, 7.888, 12.207], [5.341, 8.117, 14.104], [10.057, 10.072, 11.339]]}, "notes_on_the_results": {"known_limit": "Where our DFT code holds a lanthanide's 4f shell in the core, it uses pslibrary's PAW files with an added f projector. That projector was set by agreement with VASP, so a repeat in VASP isn't wholly independent. "}, "run_times": ["melt and quench of 2 cells with the learned potential PET-MAD, 64 runs (164 atoms): 2,054 to 5,279 s each on 4 vCPUs (AMD EPYC, Intel Xeon).", "r²SCAN relaxation in VASP, 128 runs (164 atoms): 1,186 to 5,922 s each on 16 vCPUs (AMD EPYC, Intel Xeon).", "HSE06 single point in VASP, 4 runs (164 atoms): 1,214 to 2,394 s each on 16 vCPUs (AMD EPYC)."]}